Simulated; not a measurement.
{"formula": "TlAgNpSe3", "space_group": "Cmcm", "property": "refractive index and optical absorption", "method": {"name": "r²SCAN+rVV10 by independent particles, moved to HSE06's gap, without excitons, local fields, phonons or spin–orbit coupling", "program": "dft", "known_error": "We have no test on magnets, and in our tests on 54 other crystals with direct gaps over 1.2 eV, it missed the refractive index measured below the gap by 3% on average."}, "notes": ["In a magnet one shift for all transitions is crude, and those within an ion's own shell, which colour many such crystals, are missing. With Tl and Np, spin–orbit coupling could lower the edge by anything from almost nothing to about 1.2 eV, and no value from this spectrum is corrected for that. If p, d or f levels of Tl and Np form a band edge, spin–orbit coupling mixes them, which can brighten a weak or forbidden transition, though not one that parity forbids. r²SCAN+rVV10 misplaces the f levels of Np, so the transitions from or to them are unreliable.", "Spin–orbit coupling, which is left out, splits a partly filled f shell, and may change the gap and this spectrum markedly.", "The onsets share the error of HSE06's gap. We have no test on such magnets, and in our tests on four magnetic dioxides of actinides HSE06 missed the measured gap by 0.3 eV on average.", "The remaining notes are on the crystal's structure and ground state.", "A partly filled 5f shell has several states in r²SCAN, and a calculation can end in one that is up to 0.1 eV per atom above the lowest, with another gap and another ranking of the magnetic orders.", "The ground state's moments on neptunium are the spins alone, without the orbital moments that spin–orbit coupling brings. The real moments on neptunium, and their order, may be quite different, or they may vanish.", "r²SCAN puts the filled 5f levels of neptunium too high and the empty ones too low, so the real gap may be much wider than r²SCAN's.", "r²SCAN+rVV10 can choose the wrong magnetic order, or give one to a crystal that really has none."], "caution": "Some of these results are doubtful; see the notes after them.", "structure": {"cell": {"a": 4.193, "b": 14.029, "c": 10.833}, "sites": [["Tl", "4c", 0, 0.2548, 0.25], ["Ag", "4c", 0, 0.5495, 0.25], ["Np", "4a", 0, 0, 0], ["Se", "4c", 0, 0.9323, 0.25], ["Se", "8f", 0, 0.3652, 0.5384]], "relaxed_in": "r²SCAN+rVV10", "starting_structure": "a calculated one from the Open Quantum Materials Database"}, "values": {"refractive_index_at_long_wavelengths": 2.96, "electronic_permittivity": 8.78, "refractive_index_at_589_nm": 3.38, "refractive_index_at_589_nm_by_polarisation": {"along a": 3.54, "along b": 3.22, "along c": 3.4}, "birefringence_at_long_wavelengths": 0.157, "birefringence_at_589_nm": 0.323, "abbe_number": null, "onset_of_direct_absorption_at_1_per_μm_eV": 1.72, "onset_above_band_gap_eV": 0.21, "onset_of_direct_absorption_at_10_per_μm_eV": 1.93, "direct_absorption_at_589_nm_per_μm": 12, "efficiency_of_an_ideal_solar_cell_0.5_μm_thick_by_direct_absorption_percent": 24.3}, "ground_state": {"method": "r²SCAN+rVV10", "program": "dft", "energy_above_hull_meV_per_atom": 0, "magnetic_order": "antiferromagnetic"}, "notes_on_the_results": {"notes": ["Every transition is moved up by 0.64 eV, which makes the least direct gap 1.71 eV, as in HSE06. The band gap in HSE06 is 1.52 eV, and without phonons nothing is absorbed between the two.", "The transition across r²SCAN+rVV10's least direct gap is weak: its Kane energy 2|p|²/m is 0.02 eV, as a mean over polarisations (0.00 along a, 0.00 along b and 0.06 along c). The first transition at that point whose mean Kane energy is 1 eV or more lies 2.14 eV higher.", "The polarisations' onsets lie close together: their spread, from where one reaches 1 per μm to where all do, is 0.04 eV.", "Up to 9 eV, the mean ε₂, smoothed by 0.1 eV, has peaks of 4.3 at 2.4 eV and 12 at 4.9 eV.", "Light of 589 nm lies above the direct gap, so the index there is the real part of a complex one, which we haven't tested and which can change fast with the wavelength. The mean index doesn't rise from 656 nm to 486, where it is 3.58 and 3.14, so it has no Abbe number.", "Sunlight (AM1.5G) offers 28.4 mA/cm² above the band gap of 1.52 eV, of which a film 500 nm thick on a mirror, with no reflection at its front, absorbs 21.8 by direct transitions. With only the radiative loss of a perfect absorber with that gap, a film's efficiency would be 24.3%.", "The order of its spins splits polarisations that the given structure makes alike, so the spread of the onsets is unsure, and the birefringence may owe something to that order."]}, "run_times": {"this_property": ["HSE06 single point with band energies (24 atoms, 15 k-points, bands at 7 k-points, spin-polarised): 19 min on 32 vCPUs (Intel Xeon).", "PBEsol+U single point (24 atoms, 6 k-points, spin-polarised): 12 min on 4 vCPUs (Intel Xeon).", "PBEsol+U single point (24 atoms, 6 k-points, spin-polarised): 4.2 min on 16 vCPUs (Intel Xeon).", "PBEsol+U search for the lowest filling of the orbitals (24 atoms, 6 k-points, spin-polarised, light settings): 14 min on 16 vCPUs (Intel Xeon).", "PBEsol+U single point, with its SCF unconverged, 2 runs (24 atoms, 6 k-points, spin-polarised): 8.6 to 11 min each on 4 vCPUs (Intel Xeon).", "HSE06 single point with band energies, with its SCF unconverged, 2 runs (24 atoms, 15 k-points, bands at 7 k-points, spin-polarised): 5.9 to 7.3 min each on 32 vCPUs (Intel Xeon).", "r²SCAN+rVV10 single point with independent-particle optics, 2 runs (24 atoms, 96 k-points, spin-polarised): 9.3 min (1 k-point for the optics, 85 empty bands) and 2.3 h (162 empty bands, k·p interpolation between the k-points) on 16 vCPUs (Intel Xeon).", "Together these used 64 vCPU-hours."]}}